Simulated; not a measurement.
{"material": "amorphous Si₅₁B₄₉ oxide", "nominal_atomic_percent": {"B": 17.79, "O": 63.7, "Si": 18.51}, "how_its_cells_were_made": "The learned potential PET-MAD-S 1.6 cooled 6 melts of about 101 atoms (starting temperature 4200 to 4500 K) at 110 to 120 K/ps, with its pressure corrected to DFT's, to 45% of their starting temperature, and then to 300 K in a few ps. VASP, in r²SCAN+rVV10 without spin, then relaxed each glass's atoms and volume at 0 K. Springs kept the hot anions from pairing. So fast a quench leaves more disorder than a real glass has, and the composition may really crystallise or unmix.", "cell": "Number 2 of 6. One cell's values scatter about the glass's.", "atoms_in_the_cell": {"B": 18, "O": 63, "Si": 18}, "structure": {"method": "A learned potential's quench, last relaxed in r²SCAN+rVV10 by our DFT code.", "cubic_cell_side_angstrom": 11.214, "positions_angstrom": {"B": [[9.21, 1.24, 0.6], [2.08, 4.87, 3.03], [4.81, 8.46, 10.01], [6.62, 9.1, 0.48], [5.66, 2.72, 4.29], [7.29, 11.21, 1.6], [3.13, 6.9, 2.0], [0.78, 1.69, 5.01], [6.23, 0.96, 8.77], [5.14, 0.1, 6.93], [4.93, 6.21, 8.85], [10.56, 8.46, 3.3], [0.8, 3.19, 9.17], [7.08, 0.51, 3.99], [0.05, 2.46, 0.32], [6.56, 7.3, 7.21], [6.43, 8.15, 4.89], [1.8, 10.59, 8.4]], "O": [[9.39, 9.57, 6.37], [0.05, 8.44, 2.16], [1.18, 2.33, 1.05], [2.37, 7.58, 0.98], [2.7, 0.92, 2.63], [10.03, 8.21, 8.59], [10.07, 2.23, 0.95], [9.23, 3.22, 6.45], [1.05, 7.18, 5.91], [5.99, 6.38, 8.01], [2.95, 7.61, 3.31], [8.18, 1.02, 1.47], [2.05, 1.96, 5.46], [0.29, 3.08, 7.89], [2.03, 3.75, 9.36], [3.56, 3.07, 7.33], [0.48, 1.72, 3.68], [3.36, 7.83, 6.94], [9.66, 1.21, 8.12], [0.63, 10.09, 8.88], [1.32, 7.51, 8.55], [6.2, 3.78, 3.61], [6.97, 6.14, 3.01], [2.27, 3.51, 3.09], [4.95, 9.96, 7.13], [4.02, 9.9, 2.41], [10.43, 5.35, 5.68], [4.45, 2.93, 4.87], [7.63, 5.21, 5.51], [6.04, 8.57, 10.59], [2.37, 5.42, 7.32], [8.87, 4.19, 3.8], [6.27, 0.71, 7.43], [3.97, 9.53, 9.87], [2.51, 0.28, 9.16], [4.4, 7.26, 9.53], [10.46, 7.34, 4.07], [4.35, 4.98, 8.97], [3.56, 9.58, 4.97], [7.62, 8.67, 4.65], [3.77, 0.33, 0.35], [6.95, 8.26, 1.52], [4.17, 0.75, 6.27], [6.95, 10.42, 0.54], [8.39, 10.23, 8.75], [0.3, 8.4, 10.82], [2.24, 10.18, 7.18], [7.36, 1.34, 9.43], [6.35, 1.56, 4.42], [4.62, 6.97, 1.65], [5.06, 0.8, 9.44], [6.73, 11.05, 2.83], [2.8, 5.54, 2.14], [5.51, 8.19, 3.75], [1.15, 5.42, 3.89], [5.96, 7.52, 5.97], [9.44, 0.49, 10.69], [0.02, 2.79, 10.21], [9.89, 9.6, 3.71], [1.7, 10.13, 1.12], [8.08, 0.02, 4.79], [7.65, 7.99, 7.59], [11.01, 1.41, 5.91]], "Si": [[3.85, 11.15, 10.01], [0.22, 6.31, 4.83], [7.35, 4.84, 3.9], [2.0, 6.97, 7.2], [0.27, 8.54, 9.22], [3.01, 10.92, 1.63], [8.75, 0.51, 9.24], [8.87, 9.01, 7.81], [3.53, 2.21, 5.98], [1.64, 2.14, 2.6], [3.51, 9.39, 6.58], [9.12, 4.46, 5.43], [10.34, 2.24, 7.12], [6.01, 7.26, 2.34], [3.89, 8.84, 3.61], [3.08, 4.3, 8.26], [8.8, 9.78, 4.89], [1.14, 8.6, 0.97]]}}, "density": {"method": "The volume that VASP's r²SCAN+rVV10 gave after the learned potential's quench.", "known_error": "It was 4% from the measured density (root mean square) in 45 oxide glasses and dense films.", "g_per_cm3": 2.01}, "thermal_conductivity": {"method": "Calculated by the harmonic theory of Allen and Feldman, in r²SCAN+rVV10 without spin, by our plane-wave PAW DFT code. That relaxed the cell's atoms again at its volume, to 0.003 eV/Å, and found its force constants by perturbation theory, at 500 eV and Γ. They were interpolated to 4×4×4 wavevectors, with the long-ranged forces of the Born charges. A mode's diffusivity sums its couplings to the others by the heat flux, and we gave that sum's delta function a Gaussian's standard deviation of 1.8 meV, which is four spacings of the lower half of the modes. The modes have Bose–Einstein statistics, and the structure is frozen at every temperature. Anharmonicity, the long free paths of sound waves, any electrons' heat and a film's interfaces are left out.", "known_error": "It usually reads low, and it failed its check on films. For about 55 bulk oxide glasses at room temperature, it gave a median 0.8 of the measured value, and 0.65 to 1.1 for eight in ten. About a quarter of those were measured as diffusivities, which we multiplied by our own heat capacities. For 19 oxide and nitride films the median was 0.8 too, but that range was 0.5 to 1.6, and it predicted the changes between one laboratory's films no better than assuming none. In–Zn and In–Ga–Zn oxides read 0.45 to 0.75, and no oxide of Hf or Zr could be checked. Other temperatures are nearly unchecked, and the cold values can be much lower still, as Si₃N₄'s was at 100 K.", "at_300_k_w_per_m_k": 0.78, "along_x_y_and_z_at_300_k_w_per_m_k": [0.838, 0.687, 0.814], "by_temperature_w_per_m_k": {"100 K": 0.386, "150 K": 0.53, "200 K": 0.635, "250 K": 0.716, "300 K": 0.78, "400 K": 0.874, "500 K": 0.939, "600 K": 0.986}}, "dielectric_response": {"method": "Perturbation theory in r²SCAN+rVV10 by our DFT code, on a shifted 2×2×2 mesh, with the ions' part from the harmonic modes at Γ. One soft mode can dominate that part in a cell.", "known_error": "These weren't themselves checked against measurements. In 356 oxide cells both constants were a median 2% above those of a method in VASP, whose static constant erred by about 25% against measured oxides. That one was 1.6 to 1.8 times too high for five of nine films with much La or Zr, and only 0.4 to 0.6 of the four highest measured constants, those of Nb₂O₅, SrTa₂O₆, LaLuO₃ and a bismuth borate.", "electronic_dielectric_constant": 2.11, "static_dielectric_constant": 3.57, "mean_born_charges_e": {"B": 2.28, "O": -1.57, "Si": 3.22}}, "run_times": ["r²SCAN+rVV10 relaxation, perturbation theory with a field and Allen–Feldman sums in our DFT code (99 atoms): 534 s on 16 vCPUs (AMD EPYC)."]}